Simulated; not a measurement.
{"series": "Substitutional Ag at the 90° Shockley partial (single period) in diamond-cubic elements", "what_changes": "the host", "about": "These values are gathered from the members' own records, and the series may have further members that aren't given here. A pair of members is compared in the methods that have both. The methods disagree on it if two put it in opposite orders, each by more than any stated margin, and it's otherwise too close to tell if one is within that margin. Signs are counted likewise. A percentage is null where the mean size is within the margin. Agreement between methods doesn't show that they're right.", "quantities": [{"quantity": "the binding energy at the best place found, with the Fermi level at mid-gap unless a note says otherwise, in eV (positive for attraction)", "methods_and_checks": ["Plane-wave PAW DFT, on periodic arrays of dislocations 1 to 4 nm apart. r²SCAN relaxed the structures, and the other methods are single points. This kind of calculation missed its small check against measurements. In Si, r²SCAN binds neutral O 44% and neutral B 90% more strongly than measured, and neutral Au 53% more weakly, though measurements average over sites. A weaker check of sites, mostly against images of nitride alloys, passed with 9 of 10: in eight cases in GaN, AlN and diamond (four from one experiment) r²SCAN puts the solute on the observed side of the core, as its size alone would, and in GaN it picks the dislocation that gathers more Al, but not the one that gathers more Mg. Binding energies in other hosts, and the charge levels, are unchecked."], "members": [{"member": "Si", "r²SCAN": 1.58, "HSE06": 1.67, "dielectric-dependent r²SCAN hybrid": 1.61}, {"member": "Ge", "note": "Its charge is −1 at the core and −1 in the perfect crystal. Its record lists doubts.", "r²SCAN": 1.36, "HSE06": 1.53, "dielectric-dependent r²SCAN hybrid": 1.42}], "agreement": {"margin": 0.03, "all methods": {"on_each_member's_sign": {"agree": 2, "disagree": 0}, "on_each_pair's_order": {"agree": 1, "disagree": 0}}, "HSE06 against r²SCAN": {"on_each_member's_sign": {"agree": 2, "disagree": 0}, "on_each_pair's_order": {"agree": 1, "disagree": 0}, "mean_difference": 0.13, "mean_absolute_difference_as_percent_of_the_mean_size": 8.8, "mean_absolute_difference_in_changes_between_members_as_percent_of_their_mean_size": 36.4}, "dielectric-dependent r²SCAN hybrid against r²SCAN": {"on_each_member's_sign": {"agree": 2, "disagree": 0}, "on_each_pair's_order": {"agree": 1, "disagree": 0}, "mean_difference": 0.045, "mean_absolute_difference_as_percent_of_the_mean_size": 3.1, "mean_absolute_difference_in_changes_between_members_as_percent_of_their_mean_size": 13.6}}}]}